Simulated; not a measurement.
{"formula": "NiIr2Zn8", "space_group": "Immm", "property": "relaxed structure and formation energy", "method": {"name": "r²SCAN", "program": "dft", "known_error": "On alloys and other crystals with few anions or none in our tests, it missed measured formation enthalpies by 0.05 eV per atom and volumes by 1.5% on average. Its competing phases and elements may have used any of our builds. Put on one zero, their energies agreed within 0.13 meV per atom in nine of ten, but about one magnetic run in fifty ended in another state."}, "notes": ["A learned potential took the relaxation's first steps, and DFT finished it. No distortion of lower symmetry was looked for, except any that an order of spins or orbitals brings, so the crystal may be unstable against one.", "The values with spin–orbit coupling rest on a further run, with no atom moved. All the others leave it out.", "The hull is built from a list of measured and predicted phases of these elements, in the same method. Most of those were relaxed by a learned potential and then loosely by DFT, which in a few left the potential's cell as it was.", "In our tests the cohesive energies of 22 transition metals missed by 0.4 eV per atom on average, and a compound carries its elements' errors in proportion.", "The states at the Fermi level are averaged over about 0.1 eV.", "A label such as Zn1 counts that element's sites, in the structure's order.", "The formation energy is relative to ferromagnetic fcc Ni, fcc Ir and hcp Zn.", "Our list of phases has no other structure of this formula, so none was compared."], "structure": {"cell": {"a": 4.122, "b": 6.899, "c": 10.706}, "sites": [["Ni", "2a", 0, 0, 0], ["Ir", "4i", 0, 0, 0.2842], ["Zn", "4h", 0, 0.1817, 0.5], ["Zn", "4j", 0.5, 0, 0.1347], ["Zn", "8l", 0, 0.2973, 0.144]], "relaxed_in": "r²SCAN", "before_relaxation": {"source": "a calculated one from the Alexandria database", "space_group": "Immm", "cell": {"a": 4.182, "b": 7.036, "c": 10.816}, "sites": [["Ni", "2a", 0, 0, 0], ["Ir", "4i", 0, 0, 0.2835], ["Zn", "4h", 0, 0.1797, 0.5], ["Zn", "4j", 0.5, 0, 0.1336], ["Zn", "8l", 0, 0.2978, 0.145]]}}, "values": {"formation_energy_eV_per_atom": -0.195, "energy_above_hull_meV_per_atom": 66, "cohesive_energy_eV_per_atom": 2.98, "band_gap_eV": 0.0, "states_at_fermi_level_per_eV_per_atom": 0.29, "unenhanced_sommerfeld_coefficient_mJ_per_K2_per_mol_of_atoms": 0.68, "density_g_per_cm3": 10.54, "volume_Å3_per_atom": 13.84, "magnetic_order": "none", "formation_energy_with_spin_orbit_eV_per_atom": -0.186, "band_gap_with_spin_orbit_eV": 0.0, "states_at_fermi_level_with_spin_orbit_per_eV_per_atom": 0.3, "dimensions_of_bonding": 3, "is_polar": false, "nearest_neighbours_Å": {"Zn–Zn": 2.51, "Ni–Zn": 2.52, "Ir–Zn": 2.54}, "neighbours": {"Ni": "12 Zn (4 at 2.52, 4 at 2.57 and 4 at 3.01 Å)", "Ir": "10 Zn (2 at 2.54, 6 at 2.61 and 2 at 2.63 Å)", "Zn1": "7 Zn (1 at 2.51, 4 at 2.58 and 2 at 2.63 Å), 2 Ir at 2.63 Å and 2 Ni at 3.01 Å", "Zn2": "2 Ni at 2.52 Å, 2 Ir at 2.61 Å and 9 Zn at 2.63 to 2.91 Å", "Zn3": "3 Ir (1 at 2.54 and 2 at 2.61 Å), 1 Ni at 2.57 Å and 9 Zn at 2.58 to 3.13 Å"}, "shortest_distances_of_other_pairs_Å": {"Ni–Ir": 3.04}, "lowest_mixture_of_other_formulas": [{"formula": "Ir4Zn9", "space_group": "I4/mmm", "share_of_atoms": 0.54, "formation_energy_eV_per_atom": -0.305, "structure_is_from": "our own calculations"}, {"formula": "Ni16Zn53", "space_group": "Cmce", "share_of_atoms": 0.392, "formation_energy_eV_per_atom": -0.201, "structure_is_from": "the Materials Project"}, {"formula": "Ir3Zn10", "space_group": "Cm", "share_of_atoms": 0.068, "formation_energy_eV_per_atom": -0.266, "structure_is_by_analogy": true}], "energy_above_that_mixture_meV_per_atom": 66}, "notes_on_the_results": {"notes": ["No lower state came from starting with parallel or opposed spins."]}, "run_times": {"relaxation_and_ground_state": ["The learned potential PET-OMat, first guess at the structure, which DFT may not use (11 atoms): 12 s on 4 vCPUs (AMD EPYC).", "r²SCAN single point, 8 runs (11 atoms): from 10 s (300 k-points, light settings) to 26 s (288 k-points, spin-polarised, light settings) on 4 vCPUs (AMD EPYC), summing to 2.5 min.", "r²SCAN single point, 4 runs (22 atoms, spin-polarised, light settings): from 19 s (144 k-points) to 28 s (150 k-points) on 16 vCPUs (AMD EPYC), summing to 98 s.", "r²SCAN relaxation, 2 runs (11 atoms): 13 s (288 k-points, 6 steps) and 16 s (576 k-points, 5 steps) on 16 vCPUs (AMD EPYC).", "r²SCAN single point with band energies (11 atoms, 300 k-points, bands at 233 k-points): 15 s on 16 vCPUs (AMD EPYC).", "r²SCAN single point with density of states (11 atoms, 135 k-points, 1,080-point k-mesh for the density of states): 11 s on 16 vCPUs (AMD EPYC).", "r²SCAN+SOC single point with density of states (11 atoms, 135 k-points, 1,080-point k-mesh for the density of states): 31 s on 16 vCPUs (AMD EPYC).", "Together these used 60 vCPU-minutes."]}}